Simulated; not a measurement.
{"formula": "Zr3Fe3GaGe2", "space_group": "P-62m", "property": "surface energy and work function", "of": {"face": "(1 1 -2 1)", "terminations": ["2 Ge, with 2 Zr at 0.23 Å beneath it as cut", "FeGa, with Zr at 0.48 Å beneath it as cut"]}, "method": {"name": "r²SCAN on a slab", "program": "dft", "known_error": "In our r²SCAN tests on four faces of Fe and Ni, work functions were 0.25 to 1.0 eV too low, and Fe's mean surface energy matched measurement; other magnets' are untested."}, "notes": ["The slab was started in the crystal's magnetic order, and no other was tried at the face.", "The surface stress is rough: in our test on one face of a metal, it went from 0.8 to 1.9 N/m with the mesh and the thickness.", "The moments are sizes, for each element's outermost atoms, however deep those lie. Each is within a sphere whose radius is about 0.4 of its atom's shortest bond, so a change in that bond at the face changes the value by that alone.", "The slab's two sides differ, so its energy and stress are their means, and any pair of numbers is in the order of the terminations.", "The slab is bare and stoichiometric. A learned potential (PET-OMat) chose its cut and starting positions, from which r²SCAN relaxed it, with its middle held. A reconstruction may have been missed, and no other thickness was tried.", "The remaining notes are on the crystal's structure and ground state.", "r²SCAN puts the magnetic metals Cr, Fe and Co too low in energy beside many of their compounds, so one that has been made can seem unstable, most of all where that element is among its competing phases.", "A non-collinear magnetic order, of which none was calculated, may be lower.", "r²SCAN can give a metal moments that are too large, or that the real one lacks, and can choose the wrong order."], "caution": "The crystal's structure or ground state is in some doubt; see the notes after the results.", "values": {"mean_surface_energy_J_per_m2": 1.78, "work_function_eV": [4.31, 4.23], "mean_tensile_surface_stress_averaged_over_directions_N_per_m": 1.6, "outer_atoms_move_out_from_slab_middle_A": [{"Ge": 0.07}, {"Fe": -0.33, "Ga": 0.21}], "moment_within_spheres_of_topmost_atoms_μB": [{"Fe": 2.77}, {"Fe": 2.63}], "their_moment_within_spheres_in_the_crystal_μB": [{"Fe": 2.72}, {"Fe": 2.8}]}, "structure": {"cell": {"a": 6.752, "c": 3.732}, "sites": [["Zr", "3f", 0.4112, 0, 0], ["Fe", "3g", 0.7544, 0, 0.5], ["Ga", "1a", 0, 0, 0], ["Ge", "2d", "1/3", "2/3", 0.5]], "relaxed_in": "r²SCAN", "starting_structure": "a calculated one, made by putting other elements into a structure from the Materials Project or the Crystallography Open Database and relaxing it with the learned potential PET-OMat", "slab": {"atoms": 90, "thickness_A": 12.5, "surface_cell": {"a": 10.06, "b": 11.7, "gamma": 90.0}}}, "ground_state": {"method": "r²SCAN", "program": "dft", "energy_above_hull_meV_per_atom": 51, "magnetic_order": "antiferromagnetic"}, "notes_on_the_results": {"notes": ["The cut breaks 15.3 Zr–Fe (2.96 to 3.09 Å), 10.2 Zr–Ge (2.75 to 2.77 Å), 6.8 Zr–Zr (3.51 to 3.54 Å), 5.1 Fe–Ga (2.49 to 2.50 Å), 3.4 Fe–Fe (2.84 Å), 3.4 Fe–Ge (2.59 Å) and 1.7 Zr–Ga (2.74 Å) bonds per nm², for the two new faces together.", "The remaining notes are on the crystal's structure and ground state.", "In its magnetic order, a distortion shifts atoms by up to 0.04 Å, which is averaged out in the structure that is given."]}, "run_times": {"this_property": ["The learned potential PET-OMat, first guess at the structure, which DFT may not use (18 atoms): 11 s on 4 vCPUs (AMD EPYC).", "The learned potential PET-OMat, screening and relaxations of candidate slabs, 3 runs (at most 96 atoms): from 26 s (1 face) to 2.5 min (9 faces) on 16 vCPUs, summing to 3.7 min.", "r²SCAN relaxation in a fixed cell, 3 runs (spin-polarised, cell with vacuum): from 77 s (18 atoms, 60 k-points, 6 steps) to 6.4 min (90 atoms, 16 k-points, 8 steps) on 16 vCPUs (Intel Xeon), summing to 14 min.", "r²SCAN single point, 6 runs (spin-polarised): from 98 s (18 atoms, 810 k-points) to 6.9 min (90 atoms, 30 k-points, cell with vacuum) on 16 vCPUs (Intel Xeon), summing to 22 min.", "Together these used 11 vCPU-hours.", "These runs were for 3 cuts of its faces together."]}}